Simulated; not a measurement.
{"formula": "C11H9N5OS", "space_group": "P-1", "property": "relaxed structure and formation energy", "method": {"name": "r²SCAN+rVV10", "program": "dft", "known_error": "On molecular and organic crystals with hydrogen in our tests, none with a Hubbard U, it put 14 formation energies 0.1 eV per atom below their measured enthalpies, and made volumes 5% too small, on average. Its competing phases and elements may have used any of our builds. Put on one zero, their energies agreed within 0.13 meV per atom in nine of ten, but about one magnetic run in fifty ended in another state."}, "notes": ["The hull is built from a list of measured and predicted phases of these elements, in the same method. Most of those were relaxed by a learned potential and then loosely by DFT, which in a few left the potential's cell as it was.", "The formation energy leaves out zero-point energy, which matters with so much hydrogen, and in our tests those of compounds rich in N–H bonds lay 0.06 to 0.19 eV per atom below their measured enthalpies.", "The cohesive energy is relative to free atoms, and not to free molecules.", "An organic compound can lie far above the hull and still keep, since its bonds change only over high barriers.", "The groups are judged by their atoms' distances, and leave out bonds to metals.", "A label such as C1 counts that element's sites, in the structure's order.", "The formation energy is relative to graphite, H₂ molecules, O₂ molecules, N₂ molecules and orthorhombic S₈.", "Our list of phases has no other structure of this formula, so none was compared.", "In a crystal of molecules, the gap in r²SCAN+rVV10 was typically 35 to 45% narrower than by G₀W₀ in our tests."], "structure": {"cell": {"a": 7.825, "b": 8.652, "c": 8.683, "alpha": 106.67, "beta": 97.22, "gamma": 95.15}, "sites": [["C", "2i", 0.0005, 0.3762, 0.2942], ["C", "2i", 0.0232, 0.7873, 0.7973], ["C", "2i", 0.0755, 0.5104, 0.7673], ["C", "2i", 0.1211, 0.8362, 0.9524], ["C", "2i", 0.1761, 0.5595, 0.9222], ["C", "2i", 0.1967, 0.7234, 0.0148], ["C", "2i", 0.2631, 0.4441, 0.9864], ["C", "2i", 0.2884, 0.0376, 0.4586], ["C", "2i", 0.3458, 0.4632, 0.142], ["C", "2i", 0.4201, 0.2204, 0.3688], ["C", "2i", 0.4803, 0.7193, 0.7413], ["H", "2i", 0.0297, 0.123, 0.2532], ["H", "2i", 0.054, 0.3827, 0.6971], ["H", "2i", 0.0791, 0.4155, 0.4141], ["H", "2i", 0.143, 0.9635, 1.0232], ["H", "2i", 0.2745, 0.7635, 0.1348], ["H", "2i", 0.279, 0.219, 0.6846], ["H", "2i", 0.3621, 0.561, 0.2545], ["H", "2i", 0.3929, 0.6105, 0.6687], ["H", "2i", 0.4049, 0.8127, 0.8006], ["O", "2i", 0.3613, 0.0592, 0.3282], ["N", "2i", 0.2839, 0.2929, 0.8926], ["N", "2i", 0.3043, 0.1875, 0.5639], ["N", "2i", 0.3741, 0.2191, 0.9799], ["N", "2i", 0.3881, 0.3022, 0.509], ["N", "2i", 0.4116, 0.3225, 0.1313], ["S", "2i", 0.2046, 0.8609, 0.4699]], "relaxed_in": "r²SCAN+rVV10", "before_relaxation": {"source": "a measured one from the Crystallography Open Database", "space_group": "P-1", "cell": {"a": 8.304, "b": 8.582, "c": 8.719, "alpha": 105.91, "beta": 97.44, "gamma": 93.64}, "sites": [["C", "2i", 0.0023, 0.3821, 0.2882], ["C", "2i", 0.022, 0.7808, 0.7933], ["C", "2i", 0.0753, 0.5055, 0.774], ["C", "2i", 0.1233, 0.833, 0.9394], ["C", "2i", 0.1797, 0.5571, 0.9208], ["C", "2i", 0.2011, 0.7222, 0.0033], ["C", "2i", 0.2684, 0.4418, 0.9865], ["C", "2i", 0.2917, 0.0368, 0.4574], ["C", "2i", 0.3477, 0.4601, 0.1396], ["C", "2i", 0.4218, 0.2176, 0.3701], ["C", "2i", 0.4833, 0.724, 0.7404], ["H", "2i", 0.0298, 0.1444, 0.2499], ["H", "2i", 0.0577, 0.3954, 0.7177], ["H", "2i", 0.0716, 0.4173, 0.3865], ["H", "2i", 0.1394, 0.9432, 0.9953], ["H", "2i", 0.2685, 0.7584, 0.1026], ["H", "2i", 0.289, 0.213, 0.66], ["H", "2i", 0.3545, 0.5503, 0.2293], ["H", "2i", 0.4087, 0.6298, 0.678], ["H", "2i", 0.4184, 0.8088, 0.7895], ["O", "2i", 0.3623, 0.0573, 0.328], ["N", "2i", 0.2911, 0.2906, 0.8946], ["N", "2i", 0.3106, 0.1838, 0.5618], ["N", "2i", 0.3796, 0.2157, 0.9827], ["N", "2i", 0.3944, 0.299, 0.5087], ["N", "2i", 0.4132, 0.32, 0.1322], ["S", "2i", 0.208, 0.8623, 0.4664]]}}, "values": {"formation_energy_eV_per_atom": 0.013, "energy_above_hull_meV_per_atom": 286, "cohesive_energy_eV_per_atom": 5.01, "band_gap_eV": 3.47, "gap_is_direct": true, "least_direct_gap_eV": 3.47, "density_g_per_cm3": 1.56, "volume_Å3_per_atom": 10.25, "magnetic_order": "none", "covalent_groups_of_non_metals_per_formula_unit": {"C11H9N5OS": 1}, "dimensions_of_bonding": 0, "is_polar": false, "nearest_neighbours_Å": {"H–N": 1.05, "C–H": 1.08, "C–N": 1.29, "N–N": 1.31, "C–O": 1.36, "C–C": 1.38, "C–S": 1.64}, "neighbours": {"C1, C2, C3, C4 and C6": "1 H at 1.08 Å and 2 C at 1.39 to 1.40 Å (C–C–C 120°)", "C5": "3 C (2 at 1.40 and 1 at 1.45 Å)", "C7": "1 N at 1.36 Å and 2 C at 1.38 and 1.45 Å", "C8": "1 N at 1.34 Å, 1 O at 1.38 Å (N–C–O 105°) and 1 S at 1.64 Å", "C9": "1 H at 1.08 Å, 1 N at 1.35 Å and 1 C at 1.38 Å (N–C–C 105°)", "C10": "1 N at 1.29 Å, 1 O at 1.36 Å and 1 C at 1.48 Å", "C11": "2 H at 1.09 Å (110° apart), 1 N at 1.46 Å and 1 C at 1.48 Å (N–C–C 114°)", "H1, H2, H3, H4, H5, H7, H8 and H9": "1 C at 1.08 to 1.09 Å", "H6": "1 N at 1.05 Å, facing 1 N at 1.73 Å (N–H···N 167°)", "O": "2 C at 1.36 and 1.38 Å (106° apart)", "N1 and N4": "1 N at 1.31 to 1.37 Å and 1 C at 1.29 to 1.36 Å (N–N–C 104 to 110°)", "N2": "1 H at 1.05 Å, 1 C at 1.34 Å and 1 N at 1.37 Å (C–N–N 112°)", "N3": "2 N at 1.31 and 1.34 Å (106° apart)", "N5": "1 N at 1.34 Å and 2 C at 1.35 and 1.46 Å", "S": "1 C at 1.64 Å"}, "lowest_mixture_of_other_formulas": [{"formula": "C", "share_of_atoms": 0.327}, {"formula": "C3H6N6", "space_group": "P2_1/c", "share_of_atoms": 0.309, "formation_energy_eV_per_atom": -0.23}, {"formula": "NH4CH2O2N", "space_group": "Ibam", "share_of_atoms": 0.204, "formation_energy_eV_per_atom": -0.731, "structure_is_from": "the Materials Project"}, {"formula": "(NH4)2S5", "space_group": "P2_1/c", "share_of_atoms": 0.093, "formation_energy_eV_per_atom": -0.3, "structure_is_from": "the Materials Project"}, {"formula": "(NH4)2S", "space_group": "Fm-3m", "share_of_atoms": 0.068, "formation_energy_eV_per_atom": -0.377, "structure_is_from": "OQMD"}], "energy_above_that_mixture_meV_per_atom": 286}, "measured": ["Measured at an unlisted temperature: a = 8.304 Å, b = 8.582 Å, c = 8.719 Å, α = 105.91°, β = 97.44° and γ = 93.64° (Acta Crystallographica E, 2006; COD 2210772). The relaxed volume is 6.0% smaller. In the measured cell, the relaxed fractional coordinates put every atom but H within 0.12 Å of its measured place, and every H within 0.27 Å. A measured place of H is often rough, above all where it was found with X-rays, which hardly see H and put it too near the atom that it is bonded to."], "notes_on_the_results": {"notes": ["DFT reaches this structure both by itself and after a learned potential has taken the relaxation's first steps. No distortion of lower symmetry was looked for, except any that an order of spins or orbitals brings, so the crystal may be unstable against one.", "Its volume ends 6% smaller than in the measured structure from which it began. The calculation leaves out thermal and zero-point expansion.", "The strongest bonds, judged by their lengths, form separate C₁₁H₉ON₅S groups, and the shortest contact between those is H–N at 1.73 Å. Between atoms other than H it is N–N at 2.77 Å.", "No moments survive from a start with parallel spins.", "The band gap is direct, at a point near k = (−0.1, 0.03, 0.27). The valence bands are as high at a point near k = (−0.07, 0.23, 0.38), to within 0.01 eV. Here k is in the reciprocal axes of the conventional cell."]}, "run_times": {"relaxation_and_ground_state": ["The learned potential PET-MAD, first guess at the structure, which DFT may not use (54 atoms): 33 s on 4 vCPUs (AMD EPYC).", "r²SCAN+rVV10 single point, 2 runs (54 atoms, 18 k-points, spin-polarised): 10 to 16 s each on 16 vCPUs.", "r²SCAN+rVV10 relaxation, 5 runs (54 atoms): from 8 s (18 k-points, 2 steps) to 30 s (18 k-points, 14 steps) on 16 vCPUs, summing to 94 s.", "r²SCAN+rVV10 single point with band energies, 3 runs (54 atoms, 18 k-points): from 11 s (bands at 15 k-points) to 17 s (bands at 48 k-points) on 16 vCPUs, summing to 40 s.", "Together these used 45 vCPU-minutes."]}}